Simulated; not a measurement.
{"formula": "Mn2P4O13", "space_group": "C222_1", "property": "magnetic ground state among collinear orders", "method": {"name": "r²SCAN+U (U = 1.7 eV on Mn)", "program": "dft", "known_error": "On oxides and halides with a U in our tests, it told rightly whether a magnet has a net moment or is an antiferromagnet in 158 of 184, missed measured ordered moments by 0.3 μB on average, and gave an order to 10 of 11 that really have none. Its competing phases and elements may have used any of our builds. Put on one zero, their energies agreed within 0.13 meV per atom in nine of ten, but about one magnetic run in fifty ended in another state."}, "notes": ["The moments are spins alone, and a site's is that within a sphere whose radius is about 0.4 of its atom's shortest bond.", "A label such as O2 counts that element's sites, in the structure's order.", "In our tests on oxides, the gap in r²SCAN with a U missed measured ones by 0.5 eV on average, and was about as often too wide as too narrow."], "caution": "Some of these results are doubtful; see the notes after them.", "values": {"magnetic_order": "antiferromagnetic", "kind_of_order_is_decided_in_this_method": true, "net_moment_μB_per_formula_unit": 0.0, "site_moments_μB": {"Mn": [3.31, -3.31], "O2": [0.03, -0.03], "O3": [0.04, -0.04]}, "list_of_orders": [{"order": "the ground state's order (spins opposed in all of the Mn–Mn pairs at 3.66 Å, all at 4.41 Å, none at 5.02 Å and all at 5.21 Å)", "energy_meV_per_magnetic_atom": -1.5}, {"order": "spins opposed in none of the Mn–Mn pairs at 3.66 Å, all at 4.41 Å, all at 5.02 Å and half at 5.21 Å", "energy_meV_per_magnetic_atom": -0.9}, {"order": "spins opposed in all of the Mn–Mn pairs at 3.66 Å, none at 4.41 Å, none at 5.02 Å and half at 5.21 Å", "energy_meV_per_magnetic_atom": -0.9}, {"order": "spins opposed in all of the Mn–Mn pairs at 3.66 Å, all at 4.41 Å, all at 5.02 Å and all at 5.21 Å", "energy_meV_per_magnetic_atom": -0.7}, {"order": "parallel spins", "energy_meV_per_magnetic_atom": 0}]}, "structure": {"cell": {"a": 6.969, "b": 15.646, "c": 8.225}, "sites": [["Mn", "8c", 0.219, 0.1458, 0.127], ["P", "8c", 0.2238, 0.4399, 0.2773], ["P", "8c", 0.2124, 0.3403, 0.9861], ["O", "4b", 0, 0.4401, 0.25], ["O", "8c", 0.0225, 0.3657, 0.9191], ["O", "8c", 0.1359, 0.1643, 0.3516], ["O", "8c", 0.2046, 0.0823, 0.601], ["O", "8c", 0.2082, 0.0267, 0.1756], ["O", "8c", 0.2125, 0.1291, 0.8917], ["O", "8c", 0.2178, 0.2645, 0.1004]], "relaxed_in": "r²SCAN+U (U = 1.7 eV on Mn)", "starting_structure": "a calculated one from the Materials Project"}, "ground_state": {"method": "r²SCAN+U", "program": "dft", "energy_above_hull_meV_per_atom": 40}, "notes_on_the_results": {"notes": ["By their coarse meshes of k-points, the list's energies can be several meV off.", "Another structure of this formula, one from the Materials Project in space group P2_1/c, lies 30 meV per atom below the crystal.", "Spins are opposed in all of the Mn–Mn pairs at 3.66 Å and in all at 4.41 Å. The spins form alternating (100) layers, 3.5 Å apart.", "This is the lowest state found from 12 collinear starts. The list's distances and energies, per Mn, are from rougher runs with fewer k-points, on the structure relaxed from parallel spins. With the full k-points, and relaxed only where that promised a gain, this state lies 1.5 meV per Mn below parallel spins. Relaxing this order promised next to no gain, so its structure is the one to which the parallel start relaxed. The list leaves out further states, from −0.3 up.", "The electrons with a U may settle in several states, and this is the lowest that a search found in this cell."]}}